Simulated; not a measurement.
{"formula": "Fe3Sn", "space_group": "Pmmn", "property": "optical response and colour of a metal", "method": {"name": "r²SCAN", "program": "dft", "known_error": "In our tests on 21 metals, its reflectance near 633 nm missed the measured one by 4 percentage points in the median, but by 19 to 28 in copper, TiN and AuAl₂, and in an earlier test by 38 in VN."}, "notes": ["The spectrum is that of independent particles, without local fields or spin–orbit coupling. The free electrons' damping isn't calculated, but taken as 0.1 eV. The transitions between bands are smeared by 0.1 eV, and their lifetimes, which would smooth peaks and dips, are left out.", "A reflectance is a flat surface's at normal incidence, and the colour is that of its mirror reflection in daylight. They and ε are means over polarisations. The film is free-standing and has that mean ε, and the sunlight is AM1.5G. The sphere is far smaller than the wavelength, and a value for a range is a mean over photon energy.", "These are the figures of the magnetic order that is given, and can change much with that order. The plasma energy and colour can be far off if the moments are false.", "The lowest plasmon is taken as the first energy at which ε₁ rises through zero with an ε₂ under 2, or under 5 if that zero is sharp. The strongest peak of energy loss can lie far higher. Over 8 eV ε₁ often grazes zero, so the plasmon can be many eV wide, and another zero could have counted. Its energy hasn't been tested against measurement.", "The remaining notes are on the crystal's structure and ground state.", "r²SCAN puts the magnetic metals Cr, Fe and Co too low in energy beside many of their compounds, so one that has been made can seem unstable, most of all where that element is among its competing phases. r²SCAN puts grey tin, the reference for Sn, about 0.1 eV per atom too far below white tin, the metal (against the real difference in Mehl et al., arXiv:2010.07168). So a metal's formation energy can be about 0.1 eV too high for each Sn atom, as our fit to measured intermetallics also finds, with a wide scatter. That changes its energy above the hull only where elemental Sn is a competing phase.", "r²SCAN can give a metal moments that are too large, or that the real one lacks, and can choose the wrong order."], "values": {"unscreened_plasma_energy_of_free_electrons_eV": 5.21, "least_unscreened_plasma_energy_over_polarisations_eV": 4.92, "polarisation_of_plasmon_and_onset": "along a", "lowest_plasmon_eV": 16.71, "interband_onset_eV": null, "reflectance_percent": {"450 nm": 49, "550 nm": 50, "633 nm": 54, "650 nm": 55}, "permittivity_at_633_nm": {"ε1": -2.8, "ε2": 16}, "interband_ε2": {"0.5 eV": 74, "0.75 eV": 45, "1 eV": 29, "1.25 eV": 21, "1.5 eV": 17, "2 eV": 16, "3 eV": 15, "5 eV": 7.2}, "plasmonic_quality_−ε1/ε2_at_633_nm": 0.17, "colour_CIELAB": {"L*": 76, "a*": 2, "b*": 1, "C*": 2}, "sunlight_absorbed_by_an_opaque_piece_percent": 39, "daylight_through_a_10_nm_film_percent": 28, "width_of_hyperbolic_range_eV": 0.0, "absorption_of_a_small_sphere_in_water_um2_per_um3": {"400 to 700 nm": 17, "700 to 1350 nm": 6.2}, "mean_interband_ε2_from_800_to_2500_nm": 33}, "structure": {"origin_choice": 2, "cell": {"a": 4.385, "b": 5.364, "c": 4.815}, "sites": [["Fe", "2a", 0.25, 0.25, 0.2194], ["Fe", "4e", 0.25, 0.503, 0.646], ["Sn", "2b", 0.25, 0.75, 0.1424]], "relaxed_in": "r²SCAN", "starting_structure": "a guess, made by putting other elements into another crystal's structure, and relaxing or resizing it with learned potentials"}, "ground_state": {"method": "r²SCAN", "program": "dft", "energy_above_hull_meV_per_atom": 115, "magnetic_order": "ferromagnetic"}, "notes_on_the_results": {"notes": ["The free electrons' plasma energy is 5.21 eV (5.7 along a, 4.9 along b and 5.0 along c). The plasmon is given for light polarised along a, where the crystal conducts best. That polarisation's ε₁ first rises through zero at 4.58 eV, but with an ε₂ of 7.2 that is too damped to count as a plasmon. The lowest zero that is sharp, or has little loss, is the plasmon at 16.71 eV.", "For light polarised along a, the ε₂ of the transitions between bands is already over 1 at 0.3 eV, the lowest energy that is looked at, so no onset is given. A clear window, in which it stays under 1 just above the plasmon, is looked for only where the plasmon lies under 5 eV.", "At 633 nm, depending on the polarisation, it reflects 57% along a, 53% along b and 53% along c, a contrast of 4 points.", "The absorption of a small sphere of it in water has no strong, clear peak between 0.5 and 5 eV, but rises to 58 μm² per μm³ by 5 eV. The sphere's plasmon needs ε₁ near −3.5 and a small ε₂.", "From 5.10 eV to 6.03 eV, ε₁ is negative for one polarisation and positive for another, and that is the widest of several such stretches. But to count as hyperbolic it has to be larger in size than ε₂ in both, and no such range is 0.05 eV wide. Within that stretch it comes nearest at 5.88 eV, where ε is 1.5 + 7.4i along a, −0.57 + 7.2i along b and 0.67 + 7.3i along c.", "The remaining notes are on the crystal's structure and ground state.", "Another structure of this formula, a measured one (COD 1538363) in space group P6_3/mmc, lies 50 meV per atom below the crystal."]}, "run_times": {"this_property": ["r²SCAN single point with independent-particle optics (8 atoms, 784 k-points, 392-point k-mesh for the optics, 138 bands, k·p interpolation between the k-points, spin-polarised): 88 s on 16 vCPUs (Intel Xeon)."]}}